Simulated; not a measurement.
{"formula": "HfZrSnC", "space_group": "P6_3mc", "property": "Mössbauer parameters", "of": {"nucleus": "119Sn"}, "method": {"name": "r²SCAN", "program": "dft", "known_error": "In our tests its isomer shifts missed 27 measured ones by 0.12 mm/s on average, and its splittings were typically a quarter off, and too large for tin(II)."}, "notes": ["The parameters are for atoms at rest. Velocities are for the γ ray of 23.87 keV. The splitting has the sign of eQVzz, for the excited level's tabulated quadrupole moment Q of −132 mb (Stone, IAEA, INDC(NDS)-0833, 2021).", "The isomer shift is against CaSnO₃ or SnO₂, from the density at the nucleus by a straight line that is fitted to the measured shifts of 27 sites. How well it ranks similar crystals hasn't been tested.", "Spin–orbit coupling is left out, which can move the gradients at and beside Hf and Sn. In our tests it moved some heavy elements' by next to nothing, and Bi's in Bi₂Se₃ by over half."], "structure": {"cell": {"a": 3.35, "c": 14.563}, "sites": [["Hf", "2b", "1/3", "2/3", 0], ["Zr", "2b", "1/3", "2/3", 0.3299], ["Sn", "2b", "1/3", "2/3", 0.664], ["C", "2a", 0, 0, 0.4182]], "relaxed_in": "r²SCAN", "starting_structure": "a calculated one from the Open Quantum Materials Database"}, "values": {"sites": {"Sn": {"isomer_shift_mm_per_s": 2.04, "quadrupole_splitting_mm_per_s": 2.48, "Vzz_1e21_V_per_m2": -29.9, "asymmetry": 0, "Vzz_axis": "along c"}}}, "ground_state": {"method": "r²SCAN", "program": "dft", "energy_above_hull_meV_per_atom": 8, "magnetic_order": "none"}, "notes_on_the_results": {"notes": ["By Löwdin's projections, Sn's valence shell holds 1.42 s and 2.85 p electrons, of which the p orbital along the axis of Vzz holds 1.21 electrons, and the two across it 0.82 each on average. These counts move charge from anions to cations, so they compare only between sites with like neighbours, and to about 0.03 electron. In our tests such counts followed large changes of a gradient, but not always those of about 10%. In a few test crystals an s electron was worth about +3.6 mm/s of shift, and a p electron −0.4."]}, "run_times": {"this_property": ["r²SCAN single point with electric field gradients (8 atoms, 3,456 k-points): 18 s on 16 vCPUs (AMD EPYC).", "r²SCAN single point with electric field gradients (8 atoms, 1,805 k-points): 36 s on 4 vCPUs (AMD EPYC).", "r²SCAN single point (8 atoms, 900 k-points): 33 s on 4 vCPUs (AMD EPYC).", "Together these used 9.4 vCPU-minutes."]}}